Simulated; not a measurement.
{"formula": "Zr4SnC2Te", "space_group": "P-6m2", "property": "Bader charges", "method": {"name": "r²SCAN, with Bader's analysis of the density", "program": "our DFT code", "known_error": "In our tests on over 100 crystals, our DFT code's and VASP's mean charges of an element differed by 0.01 e in the median, and by about 0.3 e at most, in perchlorates, where our DFT code's match a calculation with all the electrons."}, "notes": ["A Bader charge is not an oxidation state: in a salt it's usually smaller, and in an alloy it also counts how the atoms share the space.", "Our own script averages the atoms' charges, and gives any maximum of the density on a bond between two like atoms of a non-metal or metalloid to those atoms.", "Electrons between the atoms, as in an electride, count as an atom's unless the density has a maximum there.", "The values leave out spin–orbit coupling."], "structure": {"cell": {"a": 3.472, "c": 13.943}, "sites": [["Zr", "2g", 0, 0, 0.3448], ["Zr", "2h", "1/3", "2/3", 0.1713], ["Sn", "1a", 0, 0, 0], ["C", "2i", "2/3", "1/3", 0.2573], ["Te", "1d", "1/3", "2/3", 0.5]], "relaxed_in": "r²SCAN", "starting_structure": "a calculated one from the Open Quantum Materials Database"}, "values": {"mean_charges_e": {"Zr": 1.65, "Sn": -1.01, "C": -2.22, "Te": -1.14}, "mean_basin_volumes_Å3": {"Zr": 14.0, "Sn": 30.3, "C": 15.6, "Te": 28.1}}, "ground_state": {"method": "r²SCAN", "program": "our DFT code", "energy_above_hull_meV_per_atom": 31, "magnetic_order": "none"}, "run_times": {"this_property": ["Our DFT code, r²SCAN single point with Bader charges (8 atoms, 784 k-points): 20 s on 4 vCPUs (AMD EPYC)."]}}